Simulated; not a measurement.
{"material": "Si₀.₄₆₈₇₅Ge₀.₅₃₁₂₅/Si₀.₈₁₂₅Ge₀.₁₈₇₅ on Si₀.₇₅Ge₀.₂₅(001)", "family": "junctions of silicon, germanium and tin", "design": {"substrate": "Si0.75Ge0.25", "face": "001", "first": "Si0.46875Ge0.53125", "second": "Si0.8125Ge0.1875"}, "junction": "Si₀.₄₆₈₇₅Ge₀.₅₃₁₂₅/Si₀.₈₁₂₅Ge₀.₁₈₇₅ on Si₀.₇₅Ge₀.₂₅(001)", "substrate": "Si0.75Ge0.25", "face": "001", "method": "VASP. Each layer is strained to the substrate's lattice and relaxed in r²SCAN+rVV10. Its band edges are HSE06's, plus the shift that spin–orbit coupling gives the valence edge in r²SCAN. A superlattice of the two, relaxed in r²SCAN, lines them up. An alloy's conduction edge is the centre of its lowest unfolded valley. Its valence edge comes from the centre of its cell's three top levels, split again by the standard three-band formula, with its parents' calculated splitting under this strain and the cell's own strength of spin–orbit coupling.", "check_against_measurements": {"summary": "Against 19 measured junctions on (001), the barrier for holes missed by 0.10 eV on average, which passed narrowly. Most were measured by only one laboratory each, 17 have pure silicon as one side, and only three differ in tin, by up to 10%. The four barriers for electrons all join silicon to alloys with at most 35% germanium, so those in germanium-rich or tin alloys are unchecked, as are junctions of germanium with its tin alloys, the (110) face and the gaps.", "properties": {"barrier for holes": {"bar": "met", "least_change_taken_as_resolved": "0.2 eV"}, "barrier for electrons": {"bar": "missed, with only four measured junctions against the six needed, though those were 0.05 eV off on average", "least_change_taken_as_resolved": "0.2 eV"}}}, "limits": "The atoms are at rest and the interfaces abrupt. Each layer is taken as coherent and uniform, whether or not it could be grown so. This method's gaps are mostly too small, by up to about 0.3 eV in cubic III–V compounds, 0.5 in cubic II–VI ones and 0.9 in ZnO, so it can close a narrow gap that is really open. Against the centre of the top levels in cells of 256 atoms, in r²SCAN without spin–orbit coupling, an alloy's valence edge was mostly within 0.04 eV, but up to 0.12 too low in alloys of very unlike anions, whose highest, partly localised level lay up to 0.18 above it. The small cell also mixes the valleys, so the conduction edge can lie 0.3 eV above the cell's lowest level, and is then uncertain by about 0.1.", "definition": "A barrier is the step in energy that a carrier meets in passing from the first layer into the second, as the mean of the superlattice's two interfaces. For electrons it is the second layer's conduction edge less the first's, and for holes the first layer's valence edge less the second's.", "barriers_eV": {"HSE06": {"electrons": -0.201, "holes": 0.293}, "HSE06 with spin–orbit coupling": {"electrons": -0.201, "holes": 0.329}}, "alignment_as_calculated": "of type II, with electrons in the second layer and holes in the first, whose edges lie 0.68 eV apart", "first_layer": {"material": "Si0.46875Ge0.53125", "cell": "one special quasirandom structure of 32 atoms", "unstrained_a_by_Vegards_law_A": 5.548, "mean_strain_in_plane_percent": -1.12, "strain_along_growth_axis_percent": 0.61, "mean_tensile_stress_in_plane_GPa": -1.6, "mean_bond_lengths_A": {"Ge–Ge": 2.429, "Si–Ge": 2.386, "Si–Si": 2.35}, "band_gap_eV": {"HSE06": 0.94, "HSE06 with spin–orbit coupling": 0.879}, "HSE06_valleys_above_conduction_edge_eV": {"Δ": [0.0, 0.0, 0.13], "X": [0.13, 0.12, 0.24], "L": [0.48, 0.49, 0.49, 0.5], "Γ": [1.57]}, "splitting_of_top_two_valence_bands_from_its_parents_under_this_strain_eV": 0.073, "small_cells_own_highest_level_above_the_valence_edge_eV": 0.003, "structure_before_relaxing": {"cell_A": [[7.758, 0.0, 0.0], [0.0, 7.758, 0.0], [0.0, 0.0, 11.214]], "symbols": ["Ge", "Ge", "Ge", "Ge", "Si", "Si", "Si", "Ge", "Ge", "Si", "Ge", "Ge", "Si", "Ge", "Ge", "Ge", "Ge", "Si", "Si", "Si", "Si", "Ge", "Si", "Si", "Ge", "Ge", "Ge", "Si", "Si", "Si", "Ge", "Si"], "positions_A": [[0.0, 0.0, 0.701], [1.94, 0.0, 2.103], [1.94, 1.94, 3.504], [0.0, 1.94, 4.906], [0.0, 0.0, 6.308], [1.94, 0.0, 7.71], [1.94, 1.94, 9.111], [0.0, 1.94, 10.513], [0.0, 3.879, 0.701], [1.94, 3.879, 2.103], [1.94, 5.819, 3.504], [0.0, 5.819, 4.906], [0.0, 3.879, 6.308], [1.94, 3.879, 7.71], [1.94, 5.819, 9.111], [0.0, 5.819, 10.513], [3.879, 0.0, 0.701], [5.819, 0.0, 2.103], [5.819, 1.94, 3.504], [3.879, 1.94, 4.906], [3.879, 0.0, 6.308], [5.819, 0.0, 7.71], [5.819, 1.94, 9.111], [3.879, 1.94, 10.513], [3.879, 3.879, 0.701], [5.819, 3.879, 2.103], [5.819, 5.819, 3.504], [3.879, 5.819, 4.906], [3.879, 3.879, 6.308], [5.819, 3.879, 7.71], [5.819, 5.819, 9.111], [3.879, 5.819, 10.513]]}, "structure_after_relaxing": {"cell_A": [[7.758, 0.0, 0.0], [0.0, 7.758, 0.0], [0.0, 0.0, 11.164]], "symbols": ["Ge", "Ge", "Ge", "Ge", "Si", "Si", "Si", "Ge", "Ge", "Si", "Ge", "Ge", "Si", "Ge", "Ge", "Ge", "Ge", "Si", "Si", "Si", "Si", "Ge", "Si", "Si", "Ge", "Ge", "Ge", "Si", "Si", "Si", "Ge", "Si"], "positions_A": [[-0.036, 0.014, 0.722], [1.955, 0.003, 2.098], [1.97, 1.97, 3.51], [-0.027, 1.939, 4.904], [0.025, 0.013, 6.312], [1.956, 0.031, 7.649], [1.97, 1.912, 9.048], [-0.0, 1.94, 10.41], [0.026, 3.866, 0.722], [1.957, 3.874, 2.098], [1.971, 5.787, 3.512], [0.0, 5.819, 4.941], [-0.031, 3.866, 6.312], [1.954, 3.849, 7.648], [1.971, 5.849, 9.048], [-0.004, 5.819, 10.463], [3.914, 0.012, 0.662], [5.8, 0.03, 2.12], [5.788, 1.911, 3.511], [3.904, 1.939, 4.904], [3.856, 0.011, 6.259], [5.805, 0.026, 7.654], [5.789, 1.967, 9.048], [3.879, 1.94, 10.412], [3.853, 3.868, 0.662], [5.801, 3.85, 2.121], [5.788, 5.85, 3.512], [3.88, 5.818, 4.937], [3.911, 3.868, 6.258], [5.804, 3.852, 7.654], [5.788, 5.788, 9.048], [3.883, 5.819, 10.461]]}}, "second_layer": {"material": "Si0.8125Ge0.1875", "cell": "one special quasirandom structure of 32 atoms", "unstrained_a_by_Vegards_law_A": 5.473, "mean_strain_in_plane_percent": 0.24, "strain_along_growth_axis_percent": -0.35, "mean_tensile_stress_in_plane_GPa": 0.6, "mean_bond_lengths_A": {"Ge–Ge": 2.434, "Si–Ge": 2.391, "Si–Si": 2.359}, "band_gap_eV": {"HSE06": 1.032, "HSE06 with spin–orbit coupling": 1.007}, "HSE06_valleys_above_conduction_edge_eV": {"Δ": [0.07, 0.07, 0.0], "X": [0.16, 0.16, 0.12], "L": [0.88, 0.87, 0.87, 0.88], "Γ": [2.14]}, "splitting_of_top_two_valence_bands_from_its_parents_under_this_strain_eV": 0.022, "small_cells_own_highest_level_above_the_valence_edge_eV": 0.002, "structure_before_relaxing": {"cell_A": [[7.758, 0.0, 0.0], [0.0, 7.758, 0.0], [0.0, 0.0, 10.922]], "symbols": ["Si", "Si", "Si", "Si", "Si", "Si", "Ge", "Si", "Si", "Ge", "Si", "Si", "Si", "Si", "Si", "Si", "Si", "Ge", "Ge", "Si", "Si", "Si", "Si", "Ge", "Si", "Si", "Si", "Si", "Si", "Si", "Si", "Ge"], "positions_A": [[0.0, 0.0, 0.683], [1.94, 0.0, 2.048], [1.94, 1.94, 3.413], [0.0, 1.94, 4.778], [0.0, 0.0, 6.143], [1.94, 0.0, 7.509], [1.94, 1.94, 8.874], [0.0, 1.94, 10.239], [0.0, 3.879, 0.683], [1.94, 3.879, 2.048], [1.94, 5.819, 3.413], [0.0, 5.819, 4.778], [0.0, 3.879, 6.143], [1.94, 3.879, 7.509], [1.94, 5.819, 8.874], [0.0, 5.819, 10.239], [3.879, 0.0, 0.683], [5.819, 0.0, 2.048], [5.819, 1.94, 3.413], [3.879, 1.94, 4.778], [3.879, 0.0, 6.143], [5.819, 0.0, 7.509], [5.819, 1.94, 8.874], [3.879, 1.94, 10.239], [3.879, 3.879, 0.683], [5.819, 3.879, 2.048], [5.819, 5.819, 3.413], [3.879, 5.819, 4.778], [3.879, 3.879, 6.143], [5.819, 3.879, 7.509], [5.819, 5.819, 8.874], [3.879, 5.819, 10.239]]}, "structure_after_relaxing": {"cell_A": [[7.758, 0.0, 0.0], [0.0, 7.758, 0.0], [0.0, 0.0, 10.908]], "symbols": ["Si", "Si", "Si", "Si", "Si", "Si", "Ge", "Si", "Si", "Ge", "Si", "Si", "Si", "Si", "Si", "Si", "Si", "Ge", "Ge", "Si", "Si", "Si", "Si", "Ge", "Si", "Si", "Si", "Si", "Si", "Si", "Si", "Ge"], "positions_A": [[0.023, -0.006, 0.662], [1.932, -0.001, 2.056], [1.936, 1.916, 3.433], [0.024, 1.939, 4.801], [-0.003, -0.007, 6.13], [1.933, -0.028, 7.475], [1.914, 1.944, 8.838], [-0.024, 1.94, 10.235], [-0.023, 3.887, 0.662], [1.933, 3.879, 2.056], [1.936, 5.842, 3.432], [-0.003, 5.818, 4.776], [0.005, 3.885, 6.13], [1.933, 3.907, 7.475], [1.915, 5.815, 8.837], [0.003, 5.819, 10.209], [3.855, -0.007, 0.701], [5.825, -0.029, 2.039], [5.821, 1.964, 3.434], [3.855, 1.939, 4.803], [3.883, -0.008, 6.141], [5.827, -0.0, 7.49], [5.843, 1.936, 8.84], [3.905, 1.94, 10.239], [3.902, 3.888, 0.702], [5.825, 3.908, 2.041], [5.822, 5.796, 3.432], [3.882, 5.818, 4.777], [3.875, 3.886, 6.141], [5.827, 3.879, 7.49], [5.843, 5.823, 8.838], [3.875, 5.819, 10.209]]}}, "superlattice_before_relaxing": {"cell_A": [[7.758, 0.0, 0.0], [0.0, 7.758, 0.0], [0.0, 0.0, 33.107]], "symbols": ["Ge", "Ge", "Ge", "Ge", "Si", "Si", "Si", "Ge", "Ge", "Si", "Ge", "Ge", "Si", "Ge", "Ge", "Ge", "Ge", "Si", "Si", "Si", "Si", "Ge", "Si", "Si", "Ge", "Ge", "Ge", "Si", "Si", "Si", "Ge", "Si", "Ge", "Ge", "Ge", "Ge", "Ge", "Si", "Ge", "Ge", "Ge", "Si", "Si", "Si", "Ge", "Ge", "Ge", "Si", "Si", "Si", "Si", "Si", "Si", "Si", "Ge", "Si", "Si", "Ge", "Si", "Si", "Si", "Si", "Si", "Si", "Si", "Ge", "Ge", "Si", "Si", "Si", "Si", "Ge", "Si", "Si", "Si", "Si", "Si", "Si", "Si", "Ge", "Si", "Si", "Si", "Si", "Si", "Ge", "Si", "Si", "Si", "Ge", "Ge", "Si", "Si", "Si", "Si", "Si"], "positions_A": [[7.722, 0.014, 0.722], [1.955, 0.003, 2.098], [1.97, 1.97, 3.51], [7.732, 1.939, 4.904], [0.025, 0.013, 6.312], [1.956, 0.031, 7.649], [1.97, 1.912, 9.048], [0.0, 1.94, 10.41], [0.026, 3.866, 0.722], [1.957, 3.874, 2.098], [1.971, 5.787, 3.512], [0.0, 5.819, 4.941], [7.727, 3.866, 6.312], [1.954, 3.849, 7.648], [1.971, 5.849, 9.048], [7.754, 5.819, 10.463], [3.914, 0.012, 0.662], [5.8, 0.03, 2.12], [5.788, 1.911, 3.511], [3.904, 1.939, 4.904], [3.856, 0.011, 6.259], [5.805, 0.026, 7.654], [5.789, 1.967, 9.048], [3.879, 1.94, 10.412], [3.853, 3.868, 0.662], [5.801, 3.85, 2.121], [5.788, 5.85, 3.512], [3.88, 5.818, 4.937], [3.911, 3.868, 6.258], [5.804, 3.852, 7.654], [5.788, 5.788, 9.048], [3.883, 5.819, 10.461], [7.722, 0.014, 11.886], [1.955, 0.003, 13.261], [1.97, 1.97, 14.674], [7.732, 1.939, 16.067], [0.026, 3.866, 11.886], [1.957, 3.874, 13.262], [1.971, 5.787, 14.676], [0.0, 5.819, 16.105], [3.914, 0.012, 11.826], [5.8, 0.03, 13.284], [5.788, 1.911, 14.674], [3.904, 1.939, 16.068], [3.853, 3.868, 11.826], [5.801, 3.85, 13.285], [5.788, 5.85, 14.676], [3.88, 5.818, 16.1], [0.023, 7.752, 17.407], [1.932, 7.758, 18.801], [1.936, 1.916, 20.179], [0.024, 1.939, 21.546], [7.755, 7.751, 22.876], [1.933, 7.731, 24.22], [1.914, 1.944, 25.584], [7.734, 1.94, 26.981], [7.735, 3.887, 17.408], [1.933, 3.879, 18.802], [1.936, 5.842, 20.178], [7.756, 5.818, 21.521], [0.005, 3.885, 22.875], [1.933, 3.907, 24.22], [1.915, 5.815, 25.583], [0.003, 5.819, 26.955], [3.855, 7.751, 17.447], [5.825, 7.729, 18.785], [5.821, 1.964, 20.18], [3.855, 1.939, 21.548], [3.883, 7.751, 22.887], [5.827, 7.758, 24.236], [5.843, 1.936, 25.585], [3.905, 1.94, 26.984], [3.902, 3.888, 17.447], [5.825, 3.908, 18.786], [5.822, 5.796, 20.178], [3.882, 5.818, 21.522], [3.875, 3.886, 22.887], [5.827, 3.879, 24.235], [5.843, 5.823, 25.583], [3.875, 5.819, 26.955], [0.023, 7.752, 28.315], [1.932, 7.758, 29.709], [1.936, 1.916, 31.087], [0.024, 1.939, 32.454], [7.735, 3.887, 28.315], [1.933, 3.879, 29.709], [1.936, 5.842, 31.085], [7.756, 5.818, 32.429], [3.855, 7.751, 28.355], [5.825, 7.729, 29.693], [5.821, 1.964, 31.087], [3.855, 1.939, 32.456], [3.902, 3.888, 28.355], [5.825, 3.908, 29.694], [5.822, 5.796, 31.086], [3.882, 5.818, 32.43]]}, "superlattice_after_relaxing": {"cell_A": [[7.758, 0.0, 0.0], [0.0, 7.758, 0.0], [0.0, 0.0, 33.107]], "symbols": ["Ge", "Ge", "Ge", "Ge", "Si", "Si", "Si", "Ge", "Ge", "Si", "Ge", "Ge", "Si", "Ge", "Ge", "Ge", "Ge", "Si", "Si", "Si", "Si", "Ge", "Si", "Si", "Ge", "Ge", "Ge", "Si", "Si", "Si", "Ge", "Si", "Ge", "Ge", "Ge", "Ge", "Ge", "Si", "Ge", "Ge", "Ge", "Si", "Si", "Si", "Ge", "Ge", "Ge", "Si", "Si", "Si", "Si", "Si", "Si", "Si", "Ge", "Si", "Si", "Ge", "Si", "Si", "Si", "Si", "Si", "Si", "Si", "Ge", "Ge", "Si", "Si", "Si", "Si", "Ge", "Si", "Si", "Si", "Si", "Si", "Si", "Si", "Ge", "Si", "Si", "Si", "Si", "Si", "Ge", "Si", "Si", "Si", "Ge", "Ge", "Si", "Si", "Si", "Si", "Si"], "positions_A": [[7.725, -0.001, 0.715], [1.947, -0.009, 2.115], [1.965, 1.969, 3.513], [7.731, 1.938, 4.912], [0.024, 0.014, 6.32], [1.956, 0.032, 7.651], [1.969, 1.912, 9.048], [-0.001, 1.94, 10.409], [0.031, 3.881, 0.716], [1.948, 3.887, 2.117], [1.966, 5.788, 3.537], [-0.003, 5.818, 4.959], [7.726, 3.864, 6.32], [1.955, 3.848, 7.651], [1.97, 5.85, 9.05], [7.754, 5.819, 10.465], [3.909, -0.001, 0.69], [5.808, 0.023, 2.128], [5.793, 1.912, 3.512], [3.904, 1.938, 4.902], [3.857, 0.013, 6.262], [5.804, 0.027, 7.658], [5.789, 1.967, 9.048], [3.88, 1.94, 10.409], [3.846, 3.881, 0.69], [5.809, 3.856, 2.128], [5.793, 5.85, 3.525], [3.883, 5.818, 4.946], [3.912, 3.865, 6.262], [5.803, 3.85, 7.657], [5.788, 5.787, 9.049], [3.883, 5.819, 10.46], [7.721, 0.017, 11.885], [1.957, 0.009, 13.256], [1.974, 1.97, 14.679], [7.733, 1.939, 16.07], [0.025, 3.863, 11.886], [1.959, 3.868, 13.257], [1.974, 5.787, 14.655], [0.007, 5.819, 16.077], [3.915, 0.015, 11.822], [5.798, 0.033, 13.283], [5.786, 1.911, 14.681], [3.904, 1.939, 16.08], [3.854, 3.866, 11.822], [5.799, 3.847, 13.284], [5.786, 5.851, 14.668], [3.873, 5.819, 16.085], [0.032, 7.759, 17.458], [1.95, 7.763, 18.819], [1.948, 1.918, 20.193], [0.025, 1.939, 21.545], [7.756, 7.75, 22.871], [1.931, 7.73, 24.218], [1.913, 1.943, 25.578], [7.734, 1.94, 26.974], [7.73, 3.879, 17.459], [1.949, 3.874, 18.808], [1.947, 5.84, 20.181], [7.756, 5.818, 21.513], [0.004, 3.887, 22.871], [1.931, 3.908, 24.217], [1.913, 5.816, 25.577], [0.003, 5.82, 26.945], [3.848, 7.758, 17.42], [5.811, 7.733, 18.788], [5.811, 1.962, 20.192], [3.855, 1.939, 21.567], [3.883, 7.749, 22.895], [5.829, 7.757, 24.233], [5.845, 1.936, 25.58], [3.906, 1.94, 26.979], [3.908, 3.88, 17.42], [5.81, 3.903, 18.801], [5.812, 5.797, 20.181], [3.883, 5.818, 21.534], [3.877, 3.887, 22.894], [5.829, 3.88, 24.233], [5.844, 5.822, 25.578], [3.875, 5.82, 26.946], [0.02, 7.751, 28.301], [1.927, 7.756, 29.692], [1.93, 1.909, 31.068], [0.025, 1.939, 32.438], [7.737, 3.889, 28.301], [1.928, 3.882, 29.702], [1.93, 5.849, 31.077], [7.755, 5.819, 32.426], [3.857, 7.749, 28.349], [5.829, 7.727, 29.687], [5.827, 1.973, 31.07], [3.853, 1.939, 32.414], [3.9, 3.89, 28.348], [5.829, 3.911, 29.676], [5.827, 5.789, 31.078], [3.881, 5.819, 32.401]]}, "run_times": ["r²SCAN+rVV10 relaxation of a strained layer in VASP, 2 runs (32 atoms): 892 to 953 s each on 16 vCPUs (AMD EPYC).", "r²SCAN and HSE06 levels of a strained layer in VASP, 2 runs (32 atoms): 538 to 1,890 s each on 16 vCPUs (AMD EPYC, Intel Xeon).", "r²SCAN levels of a strained layer, without and with spin–orbit coupling, in VASP, 2 runs (32 atoms): 426 to 448 s each on 16 vCPUs (AMD EPYC).", "r²SCAN relaxation of the superlattice in VASP (96 atoms): 632 s on 60 vCPUs (AMD EPYC)."]}